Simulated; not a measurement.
{"material": "amorphous Zr₀.₇La₀.₃O₁.₈₅ on InAlAs₂", "family": "amorphous insulators on silicon, germanium and other cubic channels", "design": {"channel": "InAlAs2", "host": "Zr", "guest": "La", "share": 0.3, "nitrogen": 0}, "what": "one periodic stack of amorphous Zr₀.₇La₀.₃O₁.₈₅ and InAlAs₂(001), with two interfaces", "formula": "Al24In24La14Zr33As40O99", "method": "A stack is periodic, with two abrupt interfaces on InAlAs₂(001), and has no native oxide, interlayer, hydrogen or fixed charge. Both of the channel's faces end in Al and In. The insulator has just enough extra anions to take the electrons of the faces' cut bonds. The channel is an unstrained, ordered cell of eight atoms, and not a random alloy. The insulator was melted and quenched between the faces by the learned potential PET-MAD, with every mass set to 25 u, under restraints that keep the channel whole, its back bonds free of anions, the anions apart and the film unpolarised. Then r²SCAN relaxed it for up to about eight steps at one k-point, with the channel's inner planes held, and lined up the two sides by the potentials at their atoms. The insulator's edges are medians over 6 cells of the glass alone, which PET-MAD quenched and r²SCAN relaxed. They are from PBE0 with 1/ε∞ of exact exchange, in one snapshot of PET-MAD's zero-point and 300 K vibrations. The channel's edges are HSE06's at r²SCAN's lattice, with the valence edge raised as spin–orbit coupling raises r²SCAN's. The code is our DFT code, but for the channel's lattice and spin–orbit shift and the glass's ε∞, which are VASP's.", "check_against_measurements": {"summary": "This method failed its check, against internal photoemission from one group on 12 channels and photoemission from seven groups on silicon. Between channels, a change in the insulator's conduction edge over the channel's valence edge was 0.68 eV off (root mean square), where 0.5 was allowed and predicting no change gives 0.70. A change of insulator was 0.69 eV off for electrons, against 0.64, and 0.87 for holes, against 0.92. Without silica, both were about twice as far off as predicting no change. Against internal photoemission, the conduction edges of insulators other than silica lay 0.5 eV too low on silicon, on average, and 0.5 eV too high on germanium. Barriers for holes were 0.7 eV too high on average, and Al₂O₃'s and HfO₂'s on silicon 0.9 to 2.3 eV too high. Nine of the alloy channels weren't compared, SiGe among them. The channel's gap, which the barrier for electrons subtracts, is unchecked, as are the density, the permittivity and the bonds.", "properties": {}}, "caveats": ["The potential feels no long-range field, and it sets where the ions near the interface end up, and so the interface's dipole. Melting eight pairs again in r²SCAN moved their mean barriers by up to 0.7 eV, and the standard errors leave that out.", "A stack has a gap if r²SCAN gives it over 0.3 eV at its one k-point. The others are averaged in, and the mean is unsound if they are the majority.", "By our own rule, a cell is partly crystallised if its cations' strongest Bragg peak is over half a perfect crystal's. Glassy ones have 0.15 to 0.4 of it, and some lie between.", "The hybrid's gaps of these glasses can miss those of real films by about 2 eV either way. Silica's is 9.9 eV against a measured 8.9 (Afanas'ev and Stesmans, 2000)."], "this_stack": {"electron_barrier_ev": 1.755, "hole_barrier_ev": 2.615, "r2scan_gap_at_one_k_point_ev": 1.95}, "mean_of_all_stacks": {"electron_barrier_ev": 1.54, "hole_barrier_ev": 2.827, "percent_with_a_gap": 100.0}, "partly_crystallised": false, "strongest_bragg_peak_of_the_cations": 0.238, "mean_atom_of_the_channel_faces": {"bonds_to_insulator_anions": 2.188, "bonds_to_insulator_cations": 0.0, "bonds_along_the_face": 0.0, "share_with_under_four_bonds": 0.0}, "largest_force_left_ev_angstrom": 0.065, "quench_ps": 13.8, "structure_from_learned_potential": {"lattice_angstrom": [[11.771, 0.0, 0.0], [0.0, 11.771, 0.0], [0.0, 0.0, 31.798]], "sites_fractional": [["Al", 0.9736, 0.9775, 0.4645], ["In", 0.2697, 0.2785, 0.4672], ["Al", 0.0257, 0.5049, 0.468], ["In", 0.2409, 0.7155, 0.4627], ["Al", 0.5104, 0.0016, 0.4605], ["In", 0.7102, 0.2165, 0.4685], ["Al", 0.4881, 0.4871, 0.4624], ["In", 0.7663, 0.7591, 0.4653], ["As", 0.1171, 0.3712, 0.4179], ["As", 0.3902, 0.1343, 0.4177], ["As", 0.1143, 0.8677, 0.4202], ["As", 0.3885, 0.6173, 0.4129], ["As", 0.6133, 0.3667, 0.4165], ["As", 0.8839, 0.1312, 0.4215], ["As", 0.615, 0.8632, 0.4154], ["As", 0.8933, 0.62, 0.4198], ["Al", 0.998, 0.2493, 0.3716], ["In", 0.2521, 0.0023, 0.3727], ["Al", 0.9994, 0.7475, 0.3707], ["In", 0.2471, 0.4953, 0.369], ["Al", 0.4999, 0.2497, 0.3688], ["In", 0.7508, 0.0003, 0.3722], ["Al", 0.4996, 0.7477, 0.3687], ["In", 0.7514, 0.499, 0.3721], ["As", 0.1142, 0.125, 0.3239], ["As", 0.3858, 0.375, 0.3239], ["As", 0.1142, 0.625, 0.3239], ["As", 0.3858, 0.875, 0.3239], ["As", 0.6142, 0.125, 0.3239], ["As", 0.8858, 0.375, 0.3239], ["As", 0.6142, 0.625, 0.3239], ["As", 0.8858, 0.875, 0.3239], ["Al", 0.0, 0.0, 0.2776], ["In", 0.25, 0.25, 0.2776], ["Al", 0.0, 0.5, 0.2776], ["In", 0.25, 0.75, 0.2776], ["Al", 0.5, 0.0, 0.2776], ["In", 0.75, 0.25, 0.2776], ["Al", 0.5, 0.5, 0.2776], ["In", 0.75, 0.75, 0.2776], ["As", 0.1142, 0.375, 0.2314], ["As", 0.3858, 0.125, 0.2314], ["As", 0.1142, 0.875, 0.2314], ["As", 0.3858, 0.625, 0.2314], ["As", 0.6142, 0.375, 0.2314], ["As", 0.8858, 0.125, 0.2314], ["As", 0.6142, 0.875, 0.2314], ["As", 0.8858, 0.625, 0.2314], ["Al", 0.0, 0.25, 0.1851], ["In", 0.25, 0.0, 0.1851], ["Al", 0.0, 0.75, 0.1851], ["In", 0.25, 0.5, 0.1851], ["Al", 0.5, 0.25, 0.1851], ["In", 0.75, 0.0, 0.1851], ["Al", 0.5, 0.75, 0.1851], ["In", 0.75, 0.5, 0.1851], ["As", 0.1142, 0.125, 0.1388], ["As", 0.3858, 0.375, 0.1388], ["As", 0.1142, 0.625, 0.1388], ["As", 0.3858, 0.875, 0.1388], ["As", 0.6142, 0.125, 0.1388], ["As", 0.8858, 0.375, 0.1388], ["As", 0.6142, 0.625, 0.1388], ["As", 0.8858, 0.875, 0.1388], ["Al", 0.9943, 0.0054, 0.0946], ["In", 0.2535, 0.2473, 0.0933], ["Al", 0.0018, 0.497, 0.0926], ["In", 0.2499, 0.7503, 0.0954], ["Al", 0.5029, 0.9993, 0.0914], ["In", 0.7515, 0.2478, 0.0914], ["Al", 0.5046, 0.4995, 0.0937], ["In", 0.7519, 0.7469, 0.0897], ["As", 0.1215, 0.3754, 0.0463], ["As", 0.391, 0.1291, 0.0444], ["As", 0.1134, 0.8809, 0.0531], ["As", 0.3942, 0.636, 0.0519], ["As", 0.6188, 0.3771, 0.0472], ["As", 0.8898, 0.1252, 0.0433], ["As", 0.6141, 0.8773, 0.0433], ["As", 0.8943, 0.6167, 0.0444], ["Al", 0.0235, 0.2416, 0.9992], ["In", 0.2325, 0.0161, 0.0074], ["Al", 0.0106, 0.7578, 0.0049], ["In", 0.2807, 0.4923, 0.0103], ["Al", 0.4895, 0.2757, 0.9996], ["In", 0.7742, 0.9753, 0.9994], ["Al", 0.5143, 0.7324, 0.9978], ["In", 0.735, 0.5159, 0.9991], ["O", 0.1946, 0.0903, 0.6988], ["La", 0.2438, 0.8423, 0.6132], ["Zr", 0.2626, 0.7624, 0.9408], ["O", 0.2154, 0.9367, 0.9462], ["La", 0.7582, 0.4949, 0.5294], ["Zr", 0.7249, 0.7007, 0.796], ["Zr", 0.2435, 0.9895, 0.5199], ["O", 0.2461, 0.8298, 0.5405], ["O", 0.2492, 0.5459, 0.7664], ["O", 0.845, 0.9163, 0.4805], ["O", 0.3991, 0.382, 0.9803], ["O", 0.4292, 0.7857, 0.9567], ["Zr", 0.9937, 0.0268, 0.5721], ["O", 0.6681, 0.2982, 0.5259], ["O", 0.1799, 0.0382, 0.5771], ["O", 0.802, 0.4588, 0.7113], ["La", 0.8233, 0.0021, 0.7633], ["O", 0.5543, 0.4682, 0.588], ["Zr", 0.3278, 0.867, 0.7898], ["O", 0.365, 0.8554, 0.7301], ["O", 0.4533, 0.9181, 0.8302], ["Zr", 0.7309, 0.2806, 0.8058], ["Zr", 0.3736, 0.6459, 0.7277], ["Zr", 0.4498, 0.8097, 0.5331], ["O", 0.2573, 0.211, 0.6317], ["O", 0.5776, 0.0754, 0.8686], ["La", 0.7673, 0.1858, 0.6085], ["La", 0.5882, 0.8617, 0.7074], ["Zr", 0.8403, 0.0515, 0.8843], ["Zr", 0.9423, 0.5097, 0.8157], ["O", 0.7743, 0.5412, 0.8313], ["O", 0.6951, 0.8607, 0.7764], ["O", 0.4398, 0.2962, 0.8974], ["O", 0.1877, 0.3114, 0.8169], ["O", 0.6237, 0.0657, 0.4891], ["O", 0.8254, 0.686, 0.5241], ["Zr", 0.9196, 0.3408, 0.7291], ["O", 0.2868, 0.1607, 0.5181], ["O", 0.8596, 0.7255, 0.6253], ["O", 0.3202, 0.0386, 0.7781], ["O", 0.6581, 0.0071, 0.5879], ["O", 0.6162, 0.836, 0.5205], ["Zr", 0.4866, 0.0803, 0.8057], ["Zr", 0.8546, 0.8045, 0.9214], ["O", 0.1147, 0.7092, 0.9701], ["O", 0.7739, 0.9135, 0.6932], ["O", 0.1344, 0.4131, 0.6044], ["O", 0.2837, 0.5756, 0.9485], ["O", 0.3625, 0.5244, 0.6361], ["Zr", 0.609, 0.1948, 0.7176], ["O", 0.0365, 0.2118, 0.5777], ["O", 0.8983, 0.8359, 0.9831], ["O", 0.8419, 0.1037, 0.5472], ["Zr", 0.5074, 0.0514, 0.609], ["Zr", 0.2141, 0.233, 0.5708], ["La", 0.021, 0.8114, 0.838], ["O", 0.9918, 0.9844, 0.8012], ["O", 0.0652, 0.0041, 0.5074], ["O", 0.7674, 0.1807, 0.9188], ["O", 0.2242, 0.3785, 0.6891], ["O", 0.5772, 0.5096, 0.5051], ["O", 0.9573, 0.3299, 0.9634], ["O", 0.2227, 0.368, 0.9098], ["Zr", 0.3866, 0.4553, 0.918], ["La", 0.3075, 0.3536, 0.7586], ["Zr", 0.2623, 0.6165, 0.8235], ["O", 0.3937, 0.7013, 0.7908], ["Zr", 0.5938, 0.2162, 0.9022], ["O", 0.5647, 0.2003, 0.9628], ["O", 0.5235, 0.0294, 0.7406], ["O", 0.9676, 0.3044, 0.6692], ["O", 0.7157, 0.7116, 0.9194], ["La", 0.8498, 0.5214, 0.6431], ["O", 0.866, 0.8917, 0.5641], ["O", 0.906, 0.6922, 0.7937], ["O", 0.4217, 0.979, 0.6586], ["O", 0.9362, 0.4322, 0.5034], ["O", 0.8939, 0.3365, 0.7986], ["O", 0.601, 0.3353, 0.6807], ["O", 0.2326, 0.6616, 0.6929], ["Zr", 0.9404, 0.7297, 0.5706], ["O", 0.454, 0.7363, 0.5911], ["O", 0.1125, 0.1369, 0.9762], ["O", 0.4056, 0.9627, 0.5695], ["O", 0.7486, 0.9569, 0.9342], ["O", 0.8023, 0.8824, 0.8623], ["O", 0.8382, 0.3701, 0.5876], ["O", 0.96, 0.4215, 0.8747], ["Zr", 0.6857, 0.5652, 0.8877], ["O", 0.0448, 0.8599, 0.6015], ["La", 0.0409, 0.1785, 0.8112], ["O", 0.7722, 0.4664, 0.9349], ["O", 0.6118, 0.6307, 0.9907], ["O", 0.3743, 0.6702, 0.5082], ["Zr", 0.6292, 0.4832, 0.7172], ["O", 0.4198, 0.2122, 0.7146], ["O", 0.4089, 0.2269, 0.8174], ["O", 0.6424, 0.6382, 0.7484], ["O", 0.1805, 0.7807, 0.7961], ["O", 0.6532, 0.5658, 0.6582], ["O", 0.9789, 0.1658, 0.8936], ["O", 0.622, 0.699, 0.8464], ["La", 0.2621, 0.5308, 0.5462], ["O", 0.1301, 0.5924, 0.4912], ["Zr", 0.9029, 0.8818, 0.6534], ["O", 0.4466, 0.4901, 0.7232], ["O", 0.0707, 0.2503, 0.741], ["Zr", 0.8627, 0.3266, 0.9127], ["O", 0.3332, 0.4957, 0.8567], ["O", 0.1538, 0.3574, 0.5258], ["O", 0.8256, 0.1313, 0.8287], ["O", 0.6942, 0.3315, 0.8664], ["Zr", 0.0023, 0.3828, 0.562], ["O", 0.0032, 0.8393, 0.6983], ["O", 0.5194, 0.2153, 0.5921], ["O", 0.6242, 0.1088, 0.664], ["La", 0.592, 0.8641, 0.8829], ["O", 0.1871, 0.6525, 0.6012], ["O", 0.7967, 0.2078, 0.7364], ["O", 0.536, 0.5227, 0.9058], ["O", 0.996, 0.4898, 0.7573], ["O", 0.4807, 0.7033, 0.6815], ["O", 0.9575, 0.5569, 0.577], ["O", 0.2355, 0.7293, 0.882], ["Zr", 0.1284, 0.2389, 0.6767], ["Zr", 0.2861, 0.2661, 0.8639], ["Zr", 0.1792, 0.5372, 0.648], ["Zr", 0.1058, 0.0605, 0.9181], ["Zr", 0.3516, 0.0459, 0.7122], ["O", 0.397, 0.9337, 0.4872], ["O", 0.63, 0.3607, 0.7645], ["Zr", 0.5113, 0.3556, 0.5449], ["O", 0.9855, 0.9445, 0.9031], ["O", 0.3956, 0.3949, 0.4911], ["O", 0.9599, 0.6929, 0.8968], ["O", 0.2048, 0.1148, 0.8723], ["O", 0.6374, 0.1445, 0.7862], ["O", 0.3498, 0.3523, 0.5723], ["O", 0.0262, 0.5672, 0.6728], ["La", 0.4152, 0.3329, 0.6471], ["Zr", 0.5067, 0.6091, 0.6274], ["La", 0.0937, 0.5357, 0.9114], ["O", 0.918, 0.0473, 0.6302], ["Zr", 0.7345, 0.9662, 0.5317], ["La", 0.0597, 0.6735, 0.7328], ["O", 0.0913, 0.5841, 0.8375]]}, "structure_after_r2scan": {"lattice_angstrom": [[11.771, 0.0, 0.0], [0.0, 11.771, 0.0], [0.0, 0.0, 31.798]], "sites_fractional": [["Al", 0.9731, 0.9804, 0.4639], ["In", 0.2659, 0.2845, 0.467], ["Al", 0.0226, 0.5093, 0.4674], ["In", 0.2379, 0.7246, 0.466], ["Al", 0.5094, 0.0038, 0.459], ["In", 0.7103, 0.2193, 0.4693], ["Al", 0.4865, 0.4903, 0.4607], ["In", 0.7638, 0.7623, 0.4656], ["As", 0.1141, 0.3741, 0.4175], ["As", 0.3881, 0.1383, 0.4175], ["As", 0.1122, 0.8689, 0.4197], ["As", 0.3838, 0.6248, 0.414], ["As", 0.6122, 0.3665, 0.4162], ["As", 0.8829, 0.1353, 0.4217], ["As", 0.6142, 0.864, 0.4148], ["As", 0.891, 0.6237, 0.4195], ["Al", 0.998, 0.2499, 0.3715], ["In", 0.2521, 0.0024, 0.3734], ["Al", 0.9994, 0.7478, 0.3708], ["In", 0.2483, 0.4974, 0.3698], ["Al", 0.5, 0.2499, 0.3685], ["In", 0.7519, 0.0017, 0.3729], ["Al", 0.4986, 0.7476, 0.3688], ["In", 0.7512, 0.4988, 0.3726], ["As", 0.1142, 0.125, 0.3239], ["As", 0.3858, 0.375, 0.3239], ["As", 0.1142, 0.625, 0.3239], ["As", 0.3858, 0.875, 0.3239], ["As", 0.6142, 0.125, 0.3239], ["As", 0.8858, 0.375, 0.3239], ["As", 0.6142, 0.625, 0.3239], ["As", 0.8858, 0.875, 0.3239], ["Al", 0.0, 0.0, 0.2776], ["In", 0.25, 0.25, 0.2776], ["Al", 0.0, 0.5, 0.2776], ["In", 0.25, 0.75, 0.2776], ["Al", 0.5, 0.0, 0.2776], ["In", 0.75, 0.25, 0.2776], ["Al", 0.5, 0.5, 0.2776], ["In", 0.75, 0.75, 0.2776], ["As", 0.1142, 0.375, 0.2314], ["As", 0.3858, 0.125, 0.2314], ["As", 0.1142, 0.875, 0.2314], ["As", 0.3858, 0.625, 0.2314], ["As", 0.6142, 0.375, 0.2314], ["As", 0.8858, 0.125, 0.2314], ["As", 0.6142, 0.875, 0.2314], ["As", 0.8858, 0.625, 0.2314], ["Al", 0.0, 0.25, 0.1851], ["In", 0.25, 0.0, 0.1851], ["Al", 0.0, 0.75, 0.1851], ["In", 0.25, 0.5, 0.1851], ["Al", 0.5, 0.25, 0.1851], ["In", 0.75, 0.0, 0.1851], ["Al", 0.5, 0.75, 0.1851], ["In", 0.75, 0.5, 0.1851], ["As", 0.1142, 0.125, 0.1388], ["As", 0.3858, 0.375, 0.1388], ["As", 0.1142, 0.625, 0.1388], ["As", 0.3858, 0.875, 0.1388], ["As", 0.6142, 0.125, 0.1388], ["As", 0.8858, 0.375, 0.1388], ["As", 0.6142, 0.625, 0.1388], ["As", 0.8858, 0.875, 0.1388], ["Al", 0.9925, 0.0079, 0.0933], ["In", 0.2511, 0.2492, 0.093], ["Al", 0.9982, 0.5002, 0.0919], ["In", 0.2466, 0.754, 0.0951], ["Al", 0.5006, 0.9998, 0.0905], ["In", 0.7493, 0.2499, 0.0913], ["Al", 0.5015, 0.5025, 0.0931], ["In", 0.7493, 0.7497, 0.0895], ["As", 0.1183, 0.3783, 0.0456], ["As", 0.3874, 0.1315, 0.0432], ["As", 0.1115, 0.8836, 0.0511], ["As", 0.3913, 0.6411, 0.0507], ["As", 0.6147, 0.3789, 0.0468], ["As", 0.8866, 0.13, 0.0415], ["As", 0.609, 0.8748, 0.041], ["As", 0.8898, 0.6203, 0.0424], ["Al", 0.0191, 0.2498, 0.997], ["In", 0.2271, 0.0219, 0.0047], ["Al", 0.0043, 0.765, 0.0029], ["In", 0.2758, 0.4982, 0.0093], ["Al", 0.483, 0.2812, 0.9989], ["In", 0.766, 0.9812, 0.9979], ["Al", 0.507, 0.7309, 0.9937], ["In", 0.7263, 0.52, 0.9979], ["O", 0.1839, 0.0913, 0.6965], ["La", 0.2463, 0.8492, 0.6121], ["Zr", 0.2546, 0.7667, 0.9382], ["O", 0.2095, 0.9422, 0.9433], ["La", 0.7551, 0.5036, 0.5302], ["Zr", 0.7217, 0.7108, 0.7971], ["Zr", 0.244, 0.9941, 0.5202], ["O", 0.2424, 0.8295, 0.5364], ["O", 0.2357, 0.553, 0.7648], ["O", 0.8439, 0.919, 0.4789], ["O", 0.3937, 0.3879, 0.9787], ["O", 0.4251, 0.7904, 0.9523], ["Zr", 0.9913, 0.0321, 0.5716], ["O", 0.6637, 0.298, 0.5268], ["O", 0.1761, 0.0421, 0.5765], ["O", 0.7921, 0.4621, 0.7092], ["La", 0.8398, 0.997, 0.7541], ["O", 0.5478, 0.4766, 0.5859], ["Zr", 0.3143, 0.8678, 0.7901], ["O", 0.3521, 0.8549, 0.73], ["O", 0.4424, 0.9192, 0.8294], ["Zr", 0.7191, 0.2822, 0.8057], ["Zr", 0.3597, 0.6542, 0.7274], ["Zr", 0.4492, 0.8123, 0.5322], ["O", 0.2476, 0.2173, 0.6309], ["O", 0.5625, 0.0791, 0.8675], ["La", 0.7586, 0.1916, 0.6048], ["La", 0.5813, 0.8599, 0.71], ["Zr", 0.8285, 0.0521, 0.8815], ["Zr", 0.9331, 0.5128, 0.8158], ["O", 0.7666, 0.551, 0.8321], ["O", 0.705, 0.868, 0.7723], ["O", 0.4273, 0.2997, 0.8963], ["O", 0.1734, 0.3193, 0.8143], ["O", 0.6247, 0.0664, 0.4869], ["O", 0.8287, 0.6911, 0.5238], ["Zr", 0.9065, 0.3433, 0.7284], ["O", 0.2821, 0.1654, 0.5168], ["O", 0.8541, 0.7309, 0.6245], ["O", 0.3087, 0.0383, 0.7772], ["O", 0.6492, 0.013, 0.5848], ["O", 0.616, 0.8359, 0.5188], ["Zr", 0.4712, 0.0839, 0.8051], ["Zr", 0.8427, 0.8082, 0.9208], ["O", 0.1052, 0.7152, 0.9668], ["O", 0.7535, 0.9236, 0.6856], ["O", 0.1304, 0.4189, 0.6026], ["O", 0.2753, 0.5815, 0.947], ["O", 0.3522, 0.5304, 0.6335], ["Zr", 0.5976, 0.1976, 0.7165], ["O", 0.0311, 0.2161, 0.5759], ["O", 0.8908, 0.8431, 0.9819], ["O", 0.8375, 0.1072, 0.5447], ["Zr", 0.5005, 0.0566, 0.6092], ["Zr", 0.2088, 0.2384, 0.57], ["La", 0.0142, 0.8136, 0.8392], ["O", 0.989, 0.9875, 0.8023], ["O", 0.0638, 0.0066, 0.507], ["O", 0.7558, 0.1822, 0.9165], ["O", 0.2133, 0.3838, 0.6884], ["O", 0.5789, 0.5114, 0.5024], ["O", 0.9554, 0.3393, 0.9607], ["O", 0.2108, 0.3776, 0.9098], ["Zr", 0.3774, 0.4594, 0.9168], ["La", 0.3003, 0.3611, 0.7579], ["Zr", 0.2513, 0.6149, 0.8234], ["O", 0.3814, 0.703, 0.791], ["Zr", 0.5814, 0.2196, 0.9012], ["O", 0.5571, 0.2063, 0.9618], ["O", 0.5113, 0.03, 0.7394], ["O", 0.9597, 0.3147, 0.6682], ["O", 0.7014, 0.7184, 0.9204], ["La", 0.8408, 0.5247, 0.6427], ["O", 0.8667, 0.8959, 0.563], ["O", 0.9019, 0.6963, 0.7935], ["O", 0.4025, 0.9801, 0.656], ["O", 0.9316, 0.4368, 0.5026], ["O", 0.8819, 0.3396, 0.7971], ["O", 0.5879, 0.3414, 0.6818], ["O", 0.2208, 0.6704, 0.691], ["Zr", 0.9425, 0.7331, 0.5715], ["O", 0.4492, 0.7434, 0.591], ["O", 0.1061, 0.1427, 0.9743], ["O", 0.3968, 0.9654, 0.568], ["O", 0.7374, 0.9612, 0.9325], ["O", 0.7947, 0.8808, 0.8617], ["O", 0.8322, 0.3741, 0.5866], ["O", 0.9472, 0.4197, 0.8733], ["Zr", 0.6747, 0.5728, 0.8875], ["O", 0.0409, 0.8666, 0.6039], ["La", 0.0288, 0.1838, 0.8121], ["O", 0.7607, 0.469, 0.9334], ["O", 0.5922, 0.619, 0.9847], ["O", 0.3771, 0.672, 0.5081], ["Zr", 0.62, 0.4915, 0.7181], ["O", 0.4068, 0.2143, 0.7135], ["O", 0.3913, 0.2311, 0.8157], ["O", 0.6396, 0.649, 0.7486], ["O", 0.1664, 0.7787, 0.7938], ["O", 0.6445, 0.5724, 0.6578], ["O", 0.965, 0.1682, 0.8922], ["O", 0.6136, 0.7098, 0.8458], ["La", 0.2586, 0.5348, 0.5467], ["O", 0.1271, 0.5965, 0.4907], ["Zr", 0.8918, 0.8885, 0.6519], ["O", 0.4373, 0.4986, 0.7227], ["O", 0.0538, 0.2464, 0.7394], ["Zr", 0.8509, 0.3273, 0.9121], ["O", 0.3229, 0.4854, 0.8524], ["O", 0.1494, 0.3622, 0.5246], ["O", 0.8118, 0.1305, 0.8258], ["O", 0.6823, 0.3338, 0.8656], ["Zr", 0.9974, 0.3878, 0.5613], ["O", 0.969, 0.8579, 0.7049], ["O", 0.5109, 0.2189, 0.5907], ["O", 0.6053, 0.1148, 0.6616], ["La", 0.5733, 0.8675, 0.8852], ["O", 0.1759, 0.6583, 0.5998], ["O", 0.7835, 0.2085, 0.7333], ["O", 0.521, 0.53, 0.8995], ["O", 0.9837, 0.4941, 0.7567], ["O", 0.4693, 0.7076, 0.6811], ["O", 0.9511, 0.56, 0.5768], ["O", 0.231, 0.7366, 0.8789], ["Zr", 0.1176, 0.243, 0.6766], ["Zr", 0.2729, 0.2794, 0.8617], ["Zr", 0.169, 0.5439, 0.6473], ["Zr", 0.0955, 0.0663, 0.9166], ["Zr", 0.34, 0.0463, 0.7112], ["O", 0.3964, 0.9361, 0.4859], ["O", 0.6291, 0.3767, 0.7656], ["Zr", 0.5075, 0.3598, 0.5442], ["O", 0.9765, 0.9479, 0.9019], ["O", 0.3949, 0.398, 0.4898], ["O", 0.9444, 0.6914, 0.8972], ["O", 0.1896, 0.1279, 0.8705], ["O", 0.6126, 0.1609, 0.7844], ["O", 0.3451, 0.3561, 0.5709], ["O", 0.0166, 0.5765, 0.6717], ["La", 0.4046, 0.3378, 0.6469], ["Zr", 0.4984, 0.6144, 0.6273], ["La", 0.0757, 0.533, 0.9144], ["O", 0.9105, 0.054, 0.6287], ["Zr", 0.733, 0.9676, 0.5308], ["La", 0.0474, 0.6792, 0.7329], ["O", 0.0822, 0.5829, 0.839]]}, "definitions": "The barrier for holes is the channel's valence edge less the insulator's, and that for electrons is the insulator's conduction edge less the channel's. By our own rule, the glass's valence edge passes over one filled level for every 20 anions, which in oxides usually puts it 0.2 to 0.7 eV under the highest, and with nitrogen can put it further. Its conduction edge passes over up to as many empty levels that are spread over fewer than ten atoms.", "run_times": ["r²SCAN and HSE06 on the channel's crystal in our DFT code (8 atoms): 322 s on 16 vCPUs (Intel Xeon).", "melt, quench and vibrations of the glass with PET-MAD, 6 runs (97 atoms): 1,274 to 2,112 s each on 4 vCPUs (AMD EPYC, Intel Xeon).", "r²SCAN relaxation of the glass in our DFT code, 6 runs (97 atoms): 145 to 419 s each on 16 vCPUs (AMD EPYC).", "levels of the glass in our DFT code, once with HSE06 and twice with dielectric-dependent PBE0, 6 runs (97 atoms): 240 to 477 s each on 16 vCPUs (AMD EPYC, Intel Xeon).", "melt and quench of the insulator on the channel with PET-MAD, 10 runs (234 atoms): 536 to 1,420 s each on 16 vCPUs (AMD EPYC, Intel Xeon).", "r²SCAN relaxation of the stack in our DFT code, 10 runs (234 atoms): 281 to 722 s each on 16 vCPUs (AMD EPYC, Intel Xeon)."]}